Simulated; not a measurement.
{"formula": "CaCo2Ga", "space_group": "R-3m", "property": "optical response and colour of a metal", "method": {"name": "r²SCAN", "program": "dft", "known_error": "In our tests on 21 metals, its reflectance near 633 nm missed the measured one by 4 percentage points in the median, but by 19 to 28 in copper, TiN and AuAl₂, and in an earlier test by 38 in VN."}, "notes": ["The spectrum is that of independent particles, without local fields or spin–orbit coupling. The free electrons' damping isn't calculated, but taken as 0.1 eV. The transitions between bands are smeared by 0.1 eV, and their lifetimes, which would smooth peaks and dips, are left out.", "A reflectance is a flat surface's at normal incidence, and the colour is that of its mirror reflection in daylight. They and ε are means over polarisations. The film is free-standing and has that mean ε, and the sunlight is AM1.5G. The sphere is far smaller than the wavelength, and a value for a range is a mean over photon energy. The dip is the lowest clear local minimum from 390 to 750 nm, and its place is only rough.", "These are the figures of the magnetic order that is given, and can change much with that order. The plasma energy and colour can be far off if the moments are false.", "The lowest plasmon is taken as the first energy at which ε₁ rises through zero with an ε₂ under 2, or under 5 if that zero is sharp. The strongest peak of energy loss can lie far higher. Over 8 eV ε₁ often grazes zero, so the plasmon can be many eV wide, and another zero could have counted. Its energy hasn't been tested against measurement.", "The remaining notes are on the crystal's structure and ground state.", "r²SCAN puts the magnetic metals Cr, Fe and Co too low in energy beside many of their compounds, so one that has been made can seem unstable, most of all where that element is among its competing phases.", "r²SCAN can give a metal moments that are too large, or that the real one lacks, and can choose the wrong order."], "caution": "The crystal's structure or ground state is in some doubt; see the notes after the results.", "values": {"unscreened_plasma_energy_of_free_electrons_eV": 4.74, "least_unscreened_plasma_energy_over_polarisations_eV": 1.0, "polarisation_of_plasmon_and_onset": "across c", "lowest_plasmon_eV": 12.72, "interband_onset_eV": null, "reflectance_percent": {"450 nm": 46, "550 nm": 49, "633 nm": 50, "650 nm": 53}, "permittivity_at_633_nm": {"ε1": -2.4, "ε2": 12}, "dip_in_reflectance": {"wavelength_nm": 480, "reflectance_percent": 44}, "interband_ε2": {"0.5 eV": 2.2, "0.75 eV": 5.2, "1 eV": 11, "1.25 eV": 20, "1.5 eV": 23, "2 eV": 12, "3 eV": 9.3, "5 eV": 4.0}, "plasmonic_quality_−ε1/ε2_at_633_nm": 0.2, "colour_CIELAB": {"L*": 75, "a*": 1, "b*": 3, "C*": 3}, "sunlight_absorbed_by_an_opaque_piece_percent": 45, "daylight_through_a_10_nm_film_percent": 35, "width_of_hyperbolic_range_eV": 0.69, "absorption_of_a_small_sphere_in_water_um2_per_um3": {"400 to 700 nm": 22, "700 to 1350 nm": 6.3}, "mean_interband_ε2_from_800_to_2500_nm": 12}, "structure": {"cell": {"a": 4.132, "c": 15.286}, "sites": [["Ca", "3a", 0, 0, 0], ["Co", "6c", 0, 0, 0.1794], ["Ga", "3b", 0, 0, 0.5]], "relaxed_in": "r²SCAN", "starting_structure": "a calculated one from the Alexandria database"}, "ground_state": {"method": "r²SCAN", "program": "dft", "energy_above_hull_meV_per_atom": 101, "magnetic_order": "antiferromagnetic", "kind_of_order_is_decided_in_this_method": false}, "notes_on_the_results": {"notes": ["The free electrons' plasma energy is 4.74 eV (5.8 across c and 1.0 along c). The plasmon is given for light polarised across c, where the crystal conducts best. With the transitions between bands, the lowest plasmon lies at 12.72 eV, where that polarisation's ε₁ rises through zero and ε₂, with the free electrons' part, is 0.65.", "Up to 8 eV, the mean ε₂ of the transitions between bands has a local peak of 23 at 1.5 eV. For light polarised across c, the ε₂ of the transitions between bands is already over 1 at 0.3 eV, the lowest energy that is looked at, so no onset is given. A clear window, in which it stays under 1 just above the plasmon, is looked for only where the plasmon lies under 5 eV.", "At 633 nm, depending on the polarisation, it reflects 52% across c and 46% along c, a contrast of 5 points by the unrounded values.", "Between 0.5 and 5 eV, a small sphere of it in water absorbs with its most prominent peak at 4.28 eV, where its cross-section for each volume is 88 μm² per μm³ and ε is −2.5 + 3.9i for the polarisation that absorbs most. The sphere's plasmon needs ε₁ near −3.5 and a small ε₂.", "From 0.3 eV, the lowest energy that is looked at, to 0.99 eV the crystal is hyperbolic: ε₁ is negative for one polarisation and positive for another, and in both larger in size than ε₂. The loss matters least at 0.58 eV, where ε is −82 + 20i across c and 21 + 1.8i along c. Its upper end is set by the negative ε₁, and just beyond it ε is −11 + 12i across c.", "The remaining notes are on the crystal's structure and ground state.", "The magnetic order is undecided, since the lowest states are too close to rank with confidence."]}, "run_times": {"this_property": ["r²SCAN single point with independent-particle optics (8 atoms, 1,728 k-points, 133 bands, k·p interpolation between the k-points, spin-polarised): 1.7 min on 16 vCPUs (AMD EPYC)."]}}